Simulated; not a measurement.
{"formula": "SrCu5", "space_group": "P6/mmm", "property": "surface energy and work function", "of": {"face": "(1 0 -1 0)", "terminations": ["Cu, with 2 Cu at 0.75 Å beneath it as cut", "SrCu, with Cu at 1.51 Å beneath it as cut"]}, "method": {"name": "r²SCAN on a slab", "program": "dft", "known_error": "In our r²SCAN tests, work functions were 0.2 eV too low on average and up to 0.7 (37 faces of 16 crystals), and five elements' mean surface energies within 21% of measurement; compounds' are untested."}, "notes": ["The surface stress is rough: in our test on one face of a metal, it went from 0.8 to 1.9 N/m with the mesh and the thickness.", "The cut breaks 33.7 Sr–Cu (3.01 to 3.28 Å) and 24.1 Cu–Cu (2.50 to 3.01 Å) bonds per nm², for the two new faces together.", "The slab's two sides differ, so its energy and stress are their means, and any pair of numbers is in the order of the terminations.", "The slab is bare and stoichiometric. A learned potential (PET-OMat) chose its cut and starting positions, from which r²SCAN relaxed it, with its middle held. A reconstruction may have been missed, and no other thickness was tried."], "values": {"mean_surface_energy_J_per_m2": 1.08, "work_function_eV": [4.43, 2.77], "mean_tensile_surface_stress_averaged_over_directions_N_per_m": 1.2, "outer_atoms_move_out_from_slab_middle_A": [{"Cu": -0.2}, {"Cu": -0.2, "Sr": 0.18}]}, "structure": {"cell": {"a": 5.222, "c": 3.979}, "sites": [["Sr", "1a", 0, 0, 0], ["Cu", "2c", "1/3", "2/3", 0], ["Cu", "3g", 0.5, 0, 0.5]], "relaxed_in": "r²SCAN", "starting_structure": "a measured one from the Crystallography Open Database", "slab": {"atoms": 18, "thickness_A": 13.6, "surface_cell": {"a": 3.98, "b": 5.22, "gamma": 90.0}}}, "ground_state": {"method": "r²SCAN", "program": "dft", "energy_above_hull_meV_per_atom": 0, "magnetic_order": "none"}, "run_times": {"this_property": ["The learned potential PET-OMat, first guess at the structure, which DFT may not use (6 atoms): 7 s on 4 vCPUs (AMD EPYC).", "The learned potential PET-OMat, screening and relaxations of candidate slabs, 3 runs (at most 112 atoms): from 38 s (1 face) to 2.9 min (12 faces) on 16 vCPUs (AMD EPYC), summing to 4.4 min.", "r²SCAN relaxation in a fixed cell, 5 runs (cell with vacuum): from 24 s (18 atoms, 70 k-points, 4 steps) to 3.3 min (60 atoms, 24 k-points, 4 steps) on 16 vCPUs (AMD EPYC), summing to 7.4 min.", "r²SCAN single point, 6 runs: from 21 s (24 atoms, 121 k-points, cell with vacuum) to 4.0 min (60 atoms, 54 k-points, cell with vacuum) on 16 vCPUs (AMD EPYC), summing to 10 min.", "r²SCAN single point, 3 runs (6 atoms): from 15 s (2,057 k-points) to 46 s (2,310 k-points) on 4 vCPUs (AMD EPYC), summing to 97 s.", "Together these used 6.0 vCPU-hours.", "These runs were for 5 cuts of its faces together."]}}